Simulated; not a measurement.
{"formula": "Ti11Co4Ga9", "space_group": "Cmmm", "property": "Bader charges", "method": {"name": "r²SCAN, with Bader's analysis of the density", "program": "our DFT code", "known_error": "In our tests on over 100 crystals, our DFT code's and VASP's mean charges of an element differed by 0.01 e in the median, and by about 0.3 e at most, in perchlorates, where our DFT code's match a calculation with all the electrons."}, "notes": ["Sites are numbered by element in the order of the structure's list, and are given only where an element's atoms differ by 0.05 e or more.", "A Bader charge is not an oxidation state: in a salt it's usually smaller, and in an alloy it also counts how the atoms share the space.", "Our own script averages the atoms' charges, and gives any maximum of the density on a bond between two like atoms of a non-metal or metalloid to those atoms.", "Electrons between the atoms, as in an electride, count as an atom's unless the density has a maximum there.", "The remaining notes are on the crystal's structure and ground state.", "r²SCAN puts the magnetic metals Cr, Fe and Co too low in energy beside many of their compounds, so one that has been made can seem unstable, most of all where that element is among its competing phases.", "r²SCAN can give a metal moments that are too large, or that the real one lacks, and can choose the wrong order."], "caution": "The crystal's structure or ground state is in some doubt; see the notes after the results.", "structure": {"cell": {"a": 12.598, "b": 18.876, "c": 2.969}, "sites": [["Ti", "2a", 0, 0, 0], ["Ti", "4g", 0.3134, 0, 0], ["Ti", "4i", 0, 0.1552, 0], ["Ti", "4i", 0, 0.3759, 0], ["Ti", "8p", 0.2361, 0.1758, 0], ["Co", "8q", 0.1543, 0.3975, 0.5], ["Ga", "2c", 0.5, 0, 0.5], ["Ga", "8q", 0.1036, 0.264, 0.5], ["Ga", "8q", 0.147, 0.0715, 0.5]], "relaxed_in": "r²SCAN", "starting_structure": "a calculated one from the Alexandria database"}, "values": {"mean_charges_e": {"Ti": 1.15, "Co": -1.3, "Ga": -0.83}, "charges_of_unlike_sites_e": {"Ti1": 0.95, "Ti2": 1.33, "Ti3": 0.95, "Ti4": 1.32, "Ti5": 1.12, "Ga1": -0.59, "Ga2": -0.87, "Ga3": -0.85}, "mean_basin_volumes_Å3": {"Ti": 11.1, "Co": 15.8, "Ga": 18.6}}, "ground_state": {"method": "r²SCAN", "program": "our DFT code", "energy_above_hull_meV_per_atom": 14, "magnetic_order": "ferrimagnetic", "kind_of_order_is_decided_in_this_method": false}, "notes_on_the_results": {"notes": ["The remaining notes are on the crystal's structure and ground state.", "The magnetic order is undecided, since the lowest states are too close to rank with confidence.", "In its magnetic order, a distortion shifts atoms by up to 0.02 Å, which is averaged out in the structure that is given."]}, "run_times": {"this_property": ["Our DFT code, r²SCAN single point with Bader charges (48 atoms, 120 k-points, spin-polarised): 5.5 min on 16 vCPUs (AMD EPYC)."]}}